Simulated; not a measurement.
{"formula": "NaPbVO5", "space_group": "C2/c", "property": "electric field gradients and quadrupole couplings", "method": {"name": "r²SCAN", "program": "dft", "known_error": "In our tests on 74 crystals, 83 quadrupole couplings of various elements lay typically 10% from the measured ones, and within 25% four times in five, though small ones can be far off."}, "notes": ["The gradients are for atoms at rest. Vzz is the tensor's principal value of largest size. A coupling is the size of eQVzz/h, for the isotope's tabulated quadrupole moment Q (Stone, IAEA, INDC(NDS)-0833, 2021). A site's number counts its element's sites in the structure's order.", "Spin–orbit coupling is left out, which can move the gradients at and beside Pb. In our tests it moved some heavy elements' by next to nothing, and Bi's in Bi₂Se₃ by over half.", "We haven't compared a gradient at Pb with measurement, so the known error doesn't cover it.", "The remaining notes are on the crystal's structure and ground state.", "The gap in r²SCAN is typically 20 to 30% too narrow, by our tests."], "caution": "Some of these results are doubtful; see the notes after them.", "structure": {"cell": {"a": 7.06, "b": 9.318, "c": 7.397, "beta": 112.87}, "sites": [["Na", "4e", 0, 0.3375, 0.25], ["Pb", "4a", 0, 0, 0], ["V", "4e", 0, 0.6779, 0.25], ["O", "4e", 0, 0.0945, 0.25], ["O", "8f", 0.1146, 0.2135, 0.635], ["O", "8f", 0.1748, 0.4329, 0.9173]], "relaxed_in": "r²SCAN", "starting_structure": "a calculated one from the Alexandria database"}, "values": {"sites": {"Na": {"Vzz_1e21_V_per_m2": 1.42, "asymmetry": 0.84, "Vzz_axis": "at 90° to its shortest bond (to O)", "isotope": "23Na", "quadrupole_coupling_size_MHz": 3.58, "highest_NQR_line_MHz": 1.99}, "Pb": {"Vzz_1e21_V_per_m2": -38.3, "asymmetry": 0.05}, "V": {"Vzz_1e21_V_per_m2": -2.16, "asymmetry": 0.68, "isotope": "51V", "quadrupole_coupling_size_MHz": 2.72, "highest_NQR_line_MHz": 0.555}, "O1": {"Vzz_1e21_V_per_m2": 13.8, "asymmetry": 0.98, "isotope": "17O", "quadrupole_coupling_size_MHz": 8.54, "highest_NQR_line_MHz": 2.27}, "O2": {"Vzz_1e21_V_per_m2": 5.09, "asymmetry": 0.41, "isotope": "17O", "quadrupole_coupling_size_MHz": 3.15, "highest_NQR_line_MHz": 0.917}, "O3": {"Vzz_1e21_V_per_m2": 5.59, "asymmetry": 0.2, "isotope": "17O", "quadrupole_coupling_size_MHz": 3.46, "highest_NQR_line_MHz": 1.03}}}, "ground_state": {"method": "r²SCAN", "program": "dft", "energy_above_hull_meV_per_atom": 18, "magnetic_order": "none"}, "notes_on_the_results": {"notes": ["Where the asymmetry is near 1, Vzz's sign and axis say little."]}, "run_times": {"this_property": ["r²SCAN single point with electric field gradients (16 atoms, 175 k-points): 9 s on 16 vCPUs (Intel Xeon)."]}}